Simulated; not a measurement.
{"formula": "Li2Pd3Al", "space_group": "P-3m1", "property": "relaxed structure and formation energy", "method": {"name": "r²SCAN", "program": "dft", "known_error": "On alloys and other crystals with few anions or none in our tests, it missed measured formation enthalpies by 0.05 eV per atom and volumes by 1.5% on average. Its competing phases and elements may have used any of our builds. Put on one zero, their energies agreed within 0.13 meV per atom in nine of ten, but about one magnetic run in fifty ended in another state."}, "notes": ["A learned potential took the relaxation's first steps, and DFT finished it. No distortion of lower symmetry was looked for, except any that an order of spins or orbitals brings, so the crystal may be unstable against one.", "The hull is built from a list of measured and predicted phases of these elements, in the same method. Most of those were relaxed by a learned potential and then loosely by DFT, which in a few left the potential's cell as it was.", "In our tests the cohesive energies of 22 transition metals missed by 0.4 eV per atom on average, and a compound carries its elements' errors in proportion.", "The states at the Fermi level are averaged over about 0.1 eV.", "A label such as Pd1 counts that element's sites, in the structure's order.", "The formation energy is relative to bcc Li, fcc Pd (ferromagnetic in r²SCAN, unlike the real metal; the moments lower that metal by about 10 meV per Pd atom) and fcc Al.", "Our list of phases has no other structure of this formula, so none was compared."], "structure": {"cell": {"a": 4.215, "c": 5.147}, "sites": [["Li", "2d", "1/3", "2/3", 0.1587], ["Pd", "1a", 0, 0, 0], ["Pd", "2d", "1/3", "2/3", 0.6601], ["Al", "1b", 0, 0, 0.5]], "relaxed_in": "r²SCAN", "before_relaxation": {"source": "a calculated one from the Open Quantum Materials Database", "space_group": "P-3m1", "cell": {"a": 4.239, "c": 5.199}, "sites": [["Li", "2d", "1/3", "2/3", 0.1589], ["Pd", "1a", 0, 0, 0], ["Pd", "2d", "1/3", "2/3", 0.6603], ["Al", "1b", 0, 0, 0.5]]}}, "values": {"formation_energy_eV_per_atom": -0.705, "energy_above_hull_meV_per_atom": 0, "cohesive_energy_eV_per_atom": 3.88, "band_gap_eV": 0.0, "states_at_fermi_level_per_eV_per_atom": 0.16, "unenhanced_sommerfeld_coefficient_mJ_per_K2_per_mol_of_atoms": 0.38, "density_g_per_cm3": 7.55, "volume_Å3_per_atom": 13.2, "magnetic_order": "none", "dimensions_of_bonding": 3, "is_polar": false, "nearest_neighbours_Å": {"Li–Pd": 2.57, "Pd–Al": 2.57}, "neighbours": {"Li": "8 Pd (4 at 2.57, 1 at 2.58 and 3 at 2.61 Å), 3 Li at 2.93 Å and 3 Al at 3.00 Å", "Pd1": "6 Li at 2.57 Å, 2 Al at 2.57 Å and 6 Pd at 3.00 Å", "Pd2": "5 Li (1 at 2.57, 1 at 2.58 and 3 at 2.61 Å), 3 Al at 2.57 Å and 6 Pd (3 at 2.94 and 3 at 3.00 Å)", "Al": "8 Pd at 2.57 Å and 6 Li at 3.00 Å"}, "lowest_mixture_of_other_formulas": [{"formula": "Li3Pd4Al", "space_group": "I4/mmm", "share_of_atoms": 0.667, "formation_energy_eV_per_atom": -0.641, "structure_is_from": "Alexandria"}, {"formula": "LiPd2Al", "space_group": "Fm-3m", "share_of_atoms": 0.333, "formation_energy_eV_per_atom": -0.808, "structure_is_from": "the Materials Project"}], "energy_above_that_mixture_meV_per_atom": -9}, "notes_on_the_results": {"notes": ["The relaxed crystal is itself among the listed phases, one from OQMD.", "No lower state came from starting with parallel spins."]}, "run_times": {"relaxation_and_ground_state": ["The learned potential PET-MAD, first guess at the structure, which DFT may not use (6 atoms): 15 s on 4 vCPUs (AMD EPYC).", "r²SCAN single point, 5 runs (6 atoms): from 3 s (525 k-points, light settings) to 5 s (1,152 k-points) on 4 vCPUs (AMD EPYC), summing to 20 s.", "r²SCAN relaxation (6 atoms, 525 k-points, 6 steps): 14 s on 4 vCPUs (Intel Xeon).", "r²SCAN relaxation (6 atoms, 1,152 k-points, 6 steps): 8 s on 16 vCPUs (Intel Xeon).", "r²SCAN single point with band energies (6 atoms, 800 k-points, bands at 330 k-points): 8 s on 4 vCPUs (AMD EPYC).", "Together these used 5.9 vCPU-minutes."]}}